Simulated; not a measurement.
{"formula": "In2Se5", "space_group": "Cc", "property": "Pockels effect", "method": {"name": "r²SCAN perturbation theory for χ⁽²⁾, the Raman tensors and the Born charges, and r²SCAN+rVV10 finite displacements for the vibrations at Γ, in a clamped cell at 0 K and at low optical frequency", "program": "The DFT code, with our own scripts for combining those by Veithen, Gonze and Ghosez's formula", "known_error": "In our tests on three crystals whose gaps in r²SCAN are under 1.5 eV, CdSe's r was 0.9 times the measured one, GaAs's 1.4 times, and CuCl's had the wrong sign."}, "notes": ["r is in Voigt's notation, with x along a, y along b and z normal to both. Symmetry gives the entries that aren't listed, and all change sign in the inverted crystal.", "Each largest value is over all polarisations of the light and directions of the field. The field's sense, which isn't given, is the one that makes r positive, and its parts' signs follow that.", "A field E changes the refractive index n by −n³rE/2.", "The electrons' and the ions' parts are given for the six largest entries only.", "The remaining notes are on the crystal's structure and ground state.", "The gap in r²SCAN+rVV10 is typically 20 to 30% too narrow, by our tests."], "values": {"largest_r_pm_per_V": 9.53, "largest_n3r_pm_per_V": 220, "largest_n3r_over_the_permittivity_along_the_field_pm_per_V": 15.3, "of_the_largest_r": {"light_polarised": "along a", "field": "at θ = 87° from z and φ = 0° from x", "electrons_part_pm_per_V": 5.59, "ions_part_pm_per_V": 3.94, "clamped_permittivity_along_the_field": 14.4, "vibrations_that_give_most": [{"frequency_cm-1": 124, "part_pm_per_V": 2.74, "kinetic_energy": "97% on Se"}, {"frequency_cm-1": 220, "part_pm_per_V": 0.96, "kinetic_energy": "91% on Se"}, {"frequency_cm-1": 42, "part_pm_per_V": -0.89, "kinetic_energy": "71% on Se and 29% on In"}]}, "r_pm_per_V": {"r11": 9.52, "r31": -2.45, "r53": -1.09, "r23": 0.84, "r21": -0.67, "r62": 0.57, "r42": -0.52, "r13": 0.49, "r33": 0.26, "r51": 0.12}, "electrons_parts_pm_per_V": {"r11": 5.61, "r31": -0.5, "r53": -0.47, "r23": -0.12, "r21": -0.1, "r62": -0.09}, "ions_parts_pm_per_V": {"r11": 3.91, "r31": -1.95, "r53": -0.62, "r23": 0.97, "r21": -0.57, "r62": 0.66}, "refractive_indices_for_light_polarised": {"along b": 2.71, "at θ = 17° from z and φ = 180° from x": 2.766, "at θ = 73° from z and φ = 0° from x": 2.853}}, "structure": {"cell": {"a": 4.091, "b": 15.516, "c": 12.247, "beta": 93.76}, "sites": [["In", "4a", 0, -0.0025, 0], ["In", "4a", 0.0418, 0.3797, 0.1914], ["Se", "4a", 0.0438, 0.0156, 0.7234], ["Se", "4a", 0.0786, 0.311, 0.6002], ["Se", "4a", 0.405, 0.3442, 0.4496], ["Se", "4a", 0.4629, 0.2765, 0.7476], ["Se", "4a", 0.4907, 0.1058, 0.4704]], "relaxed_in": "r²SCAN+rVV10", "starting_structure": "a guess, made by putting other elements into another crystal's structure, and relaxing or resizing it with learned potentials"}, "ground_state": {"method": "r²SCAN+rVV10", "program": "dft", "energy_above_hull_meV_per_atom": 19, "magnetic_order": "none"}, "notes_on_the_results": {"notes": ["The electrons' response keeps r²SCAN's own gap, which is about 1.4 eV on its k-mesh, though a mesh can miss the band edges. The cell is clamped, as above its acoustic resonances, so the part that a piezoelectric strain adds is left out.", "The product n³r is largest for about the same light and field as r.", "The ratio of n³r to the clamped permittivity along the field is largest for about the same light and field as r.", "The remaining notes are on the crystal's structure and ground state.", "An estimate puts this formula's other structure higher. It rests on a stored DFT result in the DFT code's r²SCAN, shifted by a fit to the scale of the DFT code's r²SCAN+rVV10. Only the shift depends on a structure that a learned potential relaxed."]}, "run_times": {"this_property": ["r²SCAN DFPT Raman tensors and χ⁽²⁾ with their ground state (14 atoms, 24 k-points, 192-point k-mesh for the density and further k-points of its own for the field's response): 12 min on 16 vCPUs (AMD EPYC).", "r²SCAN+rVV10 finite-difference Γ-point phonons with their ground state (14 atoms, 45 k-points): 5.7 min on 16 vCPUs (AMD EPYC).", "r²SCAN DFPT permittivity and Born charges with their ground state (14 atoms, 45 k-points, further k-points of its own for the field's response): 1.7 min on 16 vCPUs (AMD EPYC).", "Together these used 5.3 vCPU-hours."]}}